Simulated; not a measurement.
{"defect": "a vacancy of O", "place": "5.8 Å into the amorphous La₂O₃ from interface 2, amorphous La₂O₃ over amorphous HfO₂", "stack": "amorphous La₂O₃ on amorphous HfO₂", "series": ["the O vacancy in a stack of amorphous La₂O₃ on amorphous HfO₂, by its depth at interface 2, amorphous La₂O₃ over amorphous HfO₂"], "model": "The clean cell has 210 atoms and is 11.0 × 11.0 Å in the plane. It repeats 13 Å of amorphous La₂O₃ and 12 Å of amorphous HfO₂, with no vacuum. The periodic stack has 13 Å of amorphous La₂O₃ and 12 Å of amorphous HfO₂, with two abrupt interfaces and no hydrogen. Both glasses were melted and quenched together, with walls to keep their cations from mixing, on the learned potential NEP89, and then annealed on the learned potential PET-MAD, while a restraint kept the layers from polarising along the normal. This one was chosen from 8 that r²SCAN relaxed, by their energies, gaps, built-in fields and odd coordinations. r²SCAN aged it by keeping whichever of 280 local disturbances lowered it, and relaxed its atoms and its period at a fixed area. It is one model of many possible local structures.", "method": "Plane-wave PAW DFT in our DFT code, with waves that fade out about a cutoff of 510 eV and end at 561, the one k-point (¼, ¼, ¼) and 0.01 eV of Gaussian smearing. The meta-GGA r²SCAN and the screened hybrid HSE06 each relaxed all the atoms, at a fixed lattice. The learned potential PET-MAD, which knows no charge, relaxed 40 starts near this site and proposed 17 forms. Rough neutral single points, and then the relaxed states' orbitals, suggested which charges could be stable with the Fermi level between about -0.2 and 5.0 eV on HSE06's scale below. No charge past ±4 was tried, nor past ±2 in a cell that differs from the clean one only by an O atom or an added H. r²SCAN relaxed the likeliest forms, and some that were built by rule, with the charge +2, +1, 0 or −1. In each charge that it held, it also relaxed any new form among the lowest two that another learned potential found from those forms and 32 or more distortions. That search had two rounds, whose starts and forms are counted together, repeats included. The second had more and other distortions, and handed up to twice as many forms to r²SCAN. HSE06 relaxed the lowest of them and further starts, with the charge +2, +1, 0 or −1. Each charge's lowest state was then solved again, in every functional, with a free spin and a search for lower electronic states. A charge counts only if it stays at the defect. Its periodic images are removed by this study's own solution of Komsa and Pasquarello's model, with a Gaussian charge and a fitted dipole between layers of calculated permittivity, lined up at the far atoms. As a check, HSE06 relaxed each state again in a cell of twice the area, without that search. A layer's band edges are calculated apart, in the same functional on a k-mesh, and lined up by the potential at its inner atoms. They are the bulk material's, and lack a thin layer's confinement, though a monolayer's are those of the lone sheet. A crystal's have r²SCAN's shift from spin–orbit coupling, which nothing else has, and a glass's lie in the tails of its bands. No energy has vibrations or temperature.", "known_errors": "Against 10 measured levels of dangling bonds at Si and SiC under SiO₂, HSE06 was 0.58 eV off on average (28% of the gap). That failed our check, as it did no better between like cases than predicting no change. On Si its +1/0 levels were on average 0.31 eV too low (28%), and its 0/−1 levels 0.13 eV too high (12%). On SiC those of a C adatom over a second-layer C, which may not be the measured centre, were 2.01 eV too high (62%). Against 46 measured levels of main-group defects in bulk crystals, placed in the middle of such stacks' channels, HSE06 gave a value for 43, and was 0.13 eV off on average (7% of the gap). That missed our marks, but beat predicting no change between like cases. Against 24 measured levels of transition metals placed likewise, HSE06 was 0.18 eV off on average (13% of the gap). That passed our check. Against 9 measured levels in insulators, which are less surely assigned, HSE06 gave a value for 7, and was 0.54 eV off on average (8% of the insulator's calculated gap), mostly too low. That missed our marks, but beat predicting no change between like cases. Against 36 measured valence offsets at insulators, HSE06 was 0.73 eV off on average (36% of their size), mostly too low. That missed our marks, but beat predicting no change between like cases. HSE06's isotropic hyperfine couplings were a median of 22% from 9 measured ones. That missed our marks, but beat predicting no change between like cases. A 4×4 k-mesh moved r²SCAN's formation energies of seven defects by up to 0.03 eV (about 1%) in a stack on Si that is 12 Å wide, and a Si vacancy's by 0.18 eV (about 5%) in one of 11 Å. The search for forms had one round unless the method says two, and it can miss a lower one, above all in a glass. After one round, a harder search put some charge over 0.1 eV lower in r²SCAN in 18 of 70 random defects, by 0.55 eV on average (19% of those formation energies) and up to 1.3. After two, a third round did so in 8 of 50 others, by 0.47 eV on average (23% of those formation energies) and up to 1.0. A state with fewer than two unpaired electrons had our DFT code's light search for lower electronic states, and its standard one lowered none of 180 such states. In 139 defects, VASP's r²SCAN levels on the same structures differed by 0.02 eV on average (0.8% of the first layer's HSE06 gap).", "notes": ["In HSE06 the search found a lower electronic state for charge 0, whose energy is given without a relaxation of its own.", "In r²SCAN the search found a lower electronic state for charge 0, whose energy is given without a relaxation of its own.", "In HSE06 these atoms have left their sites in the clean stack, by up to 2.0 Å: in charge 0, O47. The energies and levels of such a charge include that rearrangement.", "In HSE06's charge +2 and 0 the stack has rebonded well beyond the defect, and an atom over 5 Å away has moved by over 1 Å. Its energy and levels include that rearrangement.", "In HSE06's charge +2, +1 and 0 the atoms that have moved or rebonded reach nearly or right across the cell, so that form may need its own periodic images. ", "No vacancy was annealed. An ionic glass can close up around an ionised one, so charge +2 may reach lower forms, which would raise its levels. In two bulk cells of amorphous IGZO, anneals gained 0.5 to 0.9 eV, though much of that may have been the glass's own ageing.", "A level within about 1 eV of an edge of amorphous La₂O₃ may be that of a carrier which the glass traps by itself, beside the defect."], "conventions": "Edges, levels and orbitals count from each functional's own valence edge of amorphous La₂O₃, where that layer comes nearest to the defect. A formation energy has the Fermi level there, and exchanges atoms with O₂ molecules. Atoms keep their numbers in the clean stack. The near atoms' places count from the defect's centre, with z across the layers. Each is at its periodic image nearest that, so a bond may cross the cell's edge. An IAO charge is an atom's charge in our DFT code's intrinsic atomic orbitals. A distortion includes any shift of whole layers against each other, which so small a cell can exaggerate.", "the_site_in_the_clean_stack_in_HSE06": {"atoms": [{"atom": "O181", "bonds_angstrom": ["La 2.317", "La 2.397", "La 2.425", "La 2.634"], "bond_angles_degrees": [96.1, 100.6, 100.8, 110.0, 117.7, 124.9], "iao_charge": -0.72}], "distances_between_its_neighbours_angstrom": [3.75, 3.82, 3.89, 3.89, 4.03, 4.28]}, "band_edges_eV": {"HSE06": {"amorphous La₂O₃": {"valence": 0.0, "conduction": 4.72}, "amorphous HfO₂": {"valence": -0.71, "conduction": 4.85}}, "HISS": {"amorphous La₂O₃": {"valence": 0.0, "conduction": 5.35}, "amorphous HfO₂": {"valence": -0.86, "conduction": 5.5}}, "TASK": {"amorphous La₂O₃": {"valence": 0.0, "conduction": 4.85}, "amorphous HfO₂": {"valence": -0.71, "conduction": 4.6}}, "r²SCAN": {"amorphous La₂O₃": {"valence": 0.0, "conduction": 3.73}, "amorphous HfO₂": {"valence": -0.6, "conduction": 3.85}}}, "lowest held charges as the Fermi level rises through the gap of amorphous La₂O₃": {"HSE06": ["+2", "+1", "0"], "HISS": ["+2", "+1", "0"], "TASK": ["+2", "+1", "0"], "r²SCAN": ["+2", "+1", "0"]}, "charge_transition_levels": [{"charges": "+2/+1", "eV": {"HSE06": 3.34, "HISS": 3.79, "TASK": 2.87, "r²SCAN": 2.6}, "against amorphous La₂O₃": {"in the gap": ["HSE06", "HISS", "TASK", "r²SCAN"]}, "in_HSE06": {"both_charges_can_be_the_lowest": true, "mass_weighted_distortion_angstrom_root_u": 10.6, "note": "The two charges differ in their bonds, so the distortion and any relaxation energy include that rebonding, which may have a barrier.", "from the edges of amorphous La₂O₃, eV": {"over_valence": 3.34, "under_conduction": 1.39}, "from the edges of amorphous HfO₂, eV": {"over_valence": 4.05, "under_conduction": 1.51}, "at the fixed atoms of charge +2": {"vertical_level_eV": 4.32, "relaxation_energy_eV": 0.99}, "at the fixed atoms of charge +1": {"vertical_level_eV": 2.31, "relaxation_energy_eV": 1.03}}}, {"charges": "+1/0", "eV": {"HSE06": 3.72, "HISS": 4.21, "TASK": 3.75, "r²SCAN": 3.06}, "against amorphous La₂O₃": {"in the gap": ["HSE06", "HISS", "TASK", "r²SCAN"]}, "in_HSE06": {"both_charges_can_be_the_lowest": true, "mass_weighted_distortion_angstrom_root_u": 21.2, "note": "The two charges differ in their bonds, so the distortion and any relaxation energy include that rebonding, which may have a barrier.", "from the edges of amorphous La₂O₃, eV": {"over_valence": 3.72, "under_conduction": 1.01}, "from the edges of amorphous HfO₂, eV": {"over_valence": 4.43, "under_conduction": 1.13}, "at the fixed atoms of charge +1": {"vertical_level_eV": 4.8, "relaxation_energy_eV": 1.08}, "at the fixed atoms of charge 0": {"vertical_level_eV": 3.13, "relaxation_energy_eV": 0.59}}}], "U = E(q+1) + E(q−1) − 2E(q), in eV, by q": {"+1": {"HSE06": 0.38, "HISS": 0.42, "TASK": 0.88, "r²SCAN": 0.46}}, "charge_states": [{"charge": "+2", "formation_energy_eV": {"HSE06": -0.92, "HISS": -1.62, "r²SCAN": 0.74}, "in_HSE06": {"net_spin_moment_mu_B": 0, "atoms": [{"atom": "La14", "bonds_angstrom": {"O79": 2.27, "O59": 2.339, "O57": 2.445, "O197": 2.449, "O76": 2.515, "O47": 3.085}, "iao_charge": 1.12, "iao_charge_in_the_clean_stack": 1.14}, {"atom": "La18", "bonds_angstrom": {"O51": 2.196, "O66": 2.409, "O44": 2.473, "O56": 2.525, "O77": 2.698, "O38": 2.941}, "iao_charge": 1.13, "iao_charge_in_the_clean_stack": 1.14}, {"atom": "La11", "bonds_angstrom": {"O59": 2.247, "O204": 2.348, "O71": 2.365, "O69": 2.541, "O77": 2.584, "O73": 2.595}, "iao_charge": 1.01, "iao_charge_in_the_clean_stack": 1.02}, {"atom": "La1", "bonds_angstrom": {"O73": 2.285, "O54": 2.313, "O66": 2.342, "O57": 2.404, "O184": 2.622, "O50": 2.793}, "iao_charge": 1.05, "iao_charge_in_the_clean_stack": 1.05}, {"atom": "La4", "bonds_angstrom": {"O37": 2.314, "O74": 2.354, "O166": 2.396, "O40": 2.414, "O47": 2.43}, "iao_charge": 1.08, "iao_charge_in_the_clean_stack": 1.1}, {"atom": "O69", "bonds_angstrom": {"La28": 2.467, "La20": 2.512, "La11": 2.541, "La13": 2.663}, "bond_angles_degrees": [91.9, 100.8, 101.7, 120.6, 120.7, 120.8], "iao_charge": -0.79, "iao_charge_in_the_clean_stack": -0.72}, {"atom": "La9", "bonds_angstrom": {"O207": 2.327, "O53": 2.384, "O168": 2.396, "O48": 2.455, "O188": 2.462, "O209": 2.519}, "iao_charge": 1.12, "iao_charge_in_the_clean_stack": 1.11}, {"atom": "O52", "bonds_angstrom": {"La34": 2.363, "La36": 2.445, "La23": 2.463, "La33": 2.601}, "bond_angles_degrees": [90.6, 96.5, 98.0, 106.2, 121.9, 134.8], "iao_charge": -0.73, "iao_charge_in_the_clean_stack": -0.74}], "distances_across_the_defect_angstrom": {"La14–La1": 3.97, "La18–La1": 4.05, "La14–La11": 4.13, "La11–La1": 4.3, "La14–La18": 4.41, "La18–La11": 4.55}, "new_bonds_angstrom": {"La1–O50": 2.79, "La11–O69": 2.54, "La14–O59": 2.34, "La15–O71": 2.59, "La18–O77": 2.7, "La23–O52": 2.46, "La23–O204": 2.99}, "broken_bonds_angstrom": {"La4–O69": 3.84, "La9–O52": 3.6, "La10–O77": 3.76, "La18–O37": 3.52, "La20–O59": 3.82, "La23–O74": 3.19}, "largest_move_of_a_host_atom_angstrom": {"within 5 Å": 1.2, "beyond": 1.03}, "localised_orbitals": [{"eV": 4.19, "spin": "both", "filling": 0.0, "share_on_the_near_atoms": 0.84, "largest_shares": {"La14": 0.21, "La18": 0.19, "O59": 0.08, "O77": 0.06}}], "included_correction_for_periodic_images_eV": 0.16, "near_atoms_angstrom": {"La14": [-0.53, -2.28, -0.69], "La18": [-1.51, 1.76, 0.77], "O59": [1.73, -1.8, -0.32], "O77": [1.11, 1.89, 1.41], "La11": [2.61, -0.15, 0.92], "La1": [0.53, 1.0, -2.65], "O66": [-0.67, 2.54, -1.35], "O73": [2.4, 1.09, -1.35], "O57": [-0.85, -0.97, -2.72], "O76": [-2.97, -1.66, -0.81], "O56": [-1.38, 1.41, 3.26], "O71": [2.05, -0.28, 3.21], "O44": [-3.48, 1.61, -0.72], "O37": [-3.21, -1.0, 2.13], "O47": [-0.77, -3.2, 2.25], "La8": [2.49, 3.28, -0.17], "O197": [0.78, -3.37, -2.44], "La21": [0.41, -1.85, 3.83], "O51": [-2.19, 3.79, 1.28], "O50": [2.09, -0.87, -4.02], "O79": [-1.45, -4.36, -0.55], "La13": [-4.67, -0.3, 0.48], "O204": [4.5, 1.22, 0.66], "La36": [-2.7, 3.02, -2.61], "O184": [-1.33, 1.89, -4.28], "O38": [-4.1, 1.93, 2.16], "O69": [4.44, -1.75, 1.67], "O54": [1.61, 1.94, -4.47], "La4": [-3.17, -3.25, 2.66], "La34": [-3.79, -3.93, -1.15], "O207": [-3.54, -3.02, -3.35], "La23": [-4.71, 3.57, 0.19], "La28": [4.17, -1.72, 4.12], "La20": [4.25, -4.22, 1.21], "O168": [-1.43, 4.88, -3.57], "O74": [-4.49, -4.37, 1.07], "O52": [-4.15, 4.84, -1.84], "O53": [-1.46, -3.04, -5.91], "O166": [-4.53, -2.62, 4.52], "O40": [-2.78, -5.33, 3.81], "La33": [4.41, 5.11, -2.7], "La9": [-2.85, -4.66, -4.84], "O188": [-4.24, -3.26, -6.31], "O209": [-1.25, 5.33, -6.51], "O48": [-3.93, 4.94, -6.55]}}}, {"charge": "+1", "formation_energy_eV": {"HSE06": 2.42, "HISS": 2.17, "r²SCAN": 3.33}, "in_HSE06": {"net_spin_moment_mu_B": 1, "atoms": [{"atom": "La14", "bonds_angstrom": {"O79": 2.333, "O59": 2.399, "O57": 2.407, "O197": 2.453, "O76": 2.562}, "iao_charge": 1.01, "iao_charge_in_the_clean_stack": 1.14}, {"atom": "La18", "bonds_angstrom": {"O51": 2.319, "O44": 2.387, "O66": 2.442, "O56": 2.472, "O38": 2.75}, "iao_charge": 1.02, "iao_charge_in_the_clean_stack": 1.14}, {"atom": "La11", "bonds_angstrom": {"O59": 2.28, "O71": 2.362, "O204": 2.439, "O77": 2.521, "O73": 2.587, "O69": 2.605}, "iao_charge": 0.95, "iao_charge_in_the_clean_stack": 1.02}, {"atom": "La1", "bonds_angstrom": {"O73": 2.285, "O66": 2.302, "O54": 2.336, "O57": 2.396, "O184": 2.675, "O50": 3.002}, "iao_charge": 1.01, "iao_charge_in_the_clean_stack": 1.05}, {"atom": "La4", "bonds_angstrom": {"O37": 2.33, "O74": 2.342, "O47": 2.377, "O166": 2.399, "O40": 2.457}, "iao_charge": 1.07, "iao_charge_in_the_clean_stack": 1.1}, {"atom": "O69", "bonds_angstrom": {"La13": 2.456, "La20": 2.482, "La28": 2.519, "La11": 2.605}, "bond_angles_degrees": [93.1, 98.1, 100.1, 118.8, 120.7, 124.9], "iao_charge": -0.76, "iao_charge_in_the_clean_stack": -0.72}, {"atom": "O47", "bonds_angstrom": {"La2": 2.334, "La21": 2.369, "La4": 2.377}, "bond_angles_degrees": [98.4, 114.4, 144.1], "iao_charge": -0.74, "iao_charge_in_the_clean_stack": -0.78}, {"atom": "La20", "bonds_angstrom": {"O74": 2.265, "O43": 2.341, "O159": 2.401, "O69": 2.482, "O86": 2.582}, "iao_charge": 1.14, "iao_charge_in_the_clean_stack": 1.14}], "distances_across_the_defect_angstrom": {"La14–La1": 3.85, "La14–La11": 4.01, "La18–La1": 4.03, "La11–La1": 4.21, "La14–La18": 4.22, "La18–La11": 4.68}, "new_bonds_angstrom": {"La11–O69": 2.6, "La14–O59": 2.4, "La15–O71": 2.99, "La23–O204": 2.82}, "broken_bonds_angstrom": {"La4–O69": 3.78, "La14–O47": 3.48, "La20–O59": 3.59, "La23–O74": 3.29}, "largest_move_of_a_host_atom_angstrom": {"within 5 Å": 0.99, "beyond": 0.95}, "hirshfeld_spins": {"La14": 0.25, "La18": 0.24, "La11": 0.17, "La1": 0.09}, "hyperfine_couplings_MHz": [{"atom": "La14", "isotope": "La-139", "isotropic": 351.1, "principal_values": [317.0, 321.2, 415.1]}, {"atom": "La18", "isotope": "La-139", "isotropic": 296.5, "principal_values": [260.2, 263.3, 366.1]}, {"atom": "La11", "isotope": "La-139", "isotropic": 153.8, "principal_values": [137.3, 138.9, 185.2]}, {"atom": "La1", "isotope": "La-139", "isotropic": 64.0, "principal_values": [56.1, 56.5, 79.3]}], "localised_orbitals": [{"eV": 2.77, "spin": "up", "filling": 1.0, "share_on_the_near_atoms": 0.91, "largest_shares": {"La18": 0.23, "La14": 0.22, "La11": 0.14, "O59": 0.05}}, {"eV": 4.52, "spin": "down", "filling": 0.0, "share_on_the_near_atoms": 0.83, "largest_shares": {"La14": 0.18, "La18": 0.17, "La11": 0.12, "La21": 0.07}}, {"eV": 4.85, "spin": "up", "filling": 0.0, "share_on_the_near_atoms": 0.66, "largest_shares": {"La14": 0.14, "La18": 0.09, "La21": 0.08, "La1": 0.07}}], "included_correction_for_periodic_images_eV": 0.05, "near_atoms_angstrom": {"La14": [-0.44, -2.19, -0.72], "La18": [-1.76, 1.54, 0.76], "O59": [1.91, -1.94, -0.33], "La11": [2.61, -0.14, 0.9], "La1": [0.51, 1.07, -2.55], "O66": [-0.77, 2.49, -1.27], "O57": [-0.8, -0.93, -2.74], "O73": [2.43, 1.18, -1.32], "O77": [1.97, 2.13, 1.79], "O76": [-2.94, -1.64, -0.83], "O56": [-1.35, 1.45, 3.19], "O71": [2.17, -0.48, 3.19], "O37": [-3.15, -0.98, 2.11], "O44": [-3.58, 1.57, -0.79], "O197": [0.84, -3.31, -2.49], "La21": [0.38, -1.82, 3.8], "La8": [2.63, 3.37, -0.16], "O47": [-0.79, -3.43, 2.52], "O79": [-1.4, -4.31, -0.52], "O51": [-2.28, 3.75, 1.25], "O50": [2.17, -0.93, -4.06], "O204": [4.58, 1.25, 0.56], "La13": [-4.75, -0.41, 0.47], "O184": [-1.37, 1.91, -4.25], "O38": [-4.13, 1.89, 2.11], "O54": [1.58, 1.93, -4.44], "O69": [4.53, -1.75, 1.61], "La4": [-3.15, -3.25, 2.64], "La2": [-0.65, 5.44, 1.58], "La28": [4.11, -1.73, 4.09], "La20": [4.3, -4.17, 1.15], "O86": [4.36, 4.25, 1.31], "O159": [4.61, -4.01, -1.23], "O74": [-4.44, -4.34, 1.02], "O166": [-4.49, -2.53, 4.5], "O43": [4.2, -4.32, 3.48], "O40": [-2.88, -5.38, 3.84]}}, "higher_forms_without_the_electronic_search": {"r²SCAN": [{"eV_higher": 0.07, "net_spin_moment_mu_B": 1}]}}, {"charge": "0", "formation_energy_eV": {"HSE06": 6.14, "HISS": 6.38, "r²SCAN": 6.39}, "in_HSE06": {"net_spin_moment_mu_B": 0, "atoms": [{"atom": "La14", "bonds_angstrom": {"O79": 2.276, "O57": 2.356, "O76": 2.401, "O197": 2.466, "La18": 4.195}, "iao_charge": 0.78, "iao_charge_in_the_clean_stack": 1.14}, {"atom": "La18", "bonds_angstrom": {"O51": 2.295, "O66": 2.419, "O77": 2.488, "O56": 2.582, "O44": 2.591, "La14": 4.195}, "iao_charge": 1.03, "iao_charge_in_the_clean_stack": 1.14}, {"atom": "La11", "bonds_angstrom": {"O59": 2.293, "O71": 2.318, "O204": 2.319, "O73": 2.579, "O77": 2.65}, "iao_charge": 0.87, "iao_charge_in_the_clean_stack": 1.02}, {"atom": "La1", "bonds_angstrom": {"O73": 2.301, "O66": 2.31, "O54": 2.314, "O57": 2.398, "O184": 2.661, "O50": 3.041}, "iao_charge": 0.95, "iao_charge_in_the_clean_stack": 1.05}, {"atom": "La4", "bonds_angstrom": {"O37": 2.308, "O69": 2.35, "O166": 2.353, "O74": 2.414, "O40": 2.439}, "iao_charge": 1.03, "iao_charge_in_the_clean_stack": 1.1}, {"atom": "O47", "bonds_angstrom": {"La21": 2.323, "La2": 2.354, "La26": 2.5, "La17": 2.516}, "bond_angles_degrees": [94.1, 99.1, 102.4, 103.4, 109.9, 138.5], "iao_charge": -0.7, "iao_charge_in_the_clean_stack": -0.78}, {"atom": "La10", "bonds_angstrom": {"O204": 2.369, "O193": 2.389, "O86": 2.391, "O38": 2.459, "O39": 2.46, "O49": 2.544}, "iao_charge": 1.04, "iao_charge_in_the_clean_stack": 1.05}, {"atom": "O77", "bonds_angstrom": {"La15": 2.414, "La18": 2.488, "La8": 2.493, "La11": 2.65}, "bond_angles_degrees": [90.6, 98.0, 108.4, 111.8, 112.2, 134.5], "iao_charge": -0.75, "iao_charge_in_the_clean_stack": -0.73}], "distances_across_the_defect_angstrom": {"La18–La1": 3.81, "La14–La1": 3.88, "La14–La11": 4.09, "La11–La1": 4.16, "La18–La11": 4.17, "La14–La18": 4.19}, "new_bonds_angstrom": {"La17–O47": 2.52, "La18–O77": 2.49, "La26–O47": 2.5, "La27–O41": 2.66, "La29–O75": 2.64}, "broken_bonds_angstrom": {"La4–O47": 4.18, "La10–O77": 3.56, "La13–O41": 3.97, "La14–O47": 4.88, "La16–O193": 3.17, "La18–O37": 3.74}, "largest_move_of_a_host_atom_angstrom": {"within 5 Å": 0.84, "beyond": 1.96}, "hirshfeld_spins": {"La21": -0.18, "La1": 0.15, "La18": 0.11, "La2": -0.04}, "localised_orbitals": [{"eV": 3.14, "spin": "up", "filling": 1.0, "share_on_the_near_atoms": 0.9, "largest_shares": {"La14": 0.27, "La18": 0.18, "La11": 0.15, "La1": 0.12}}, {"eV": 3.31, "spin": "down", "filling": 1.0, "share_on_the_near_atoms": 0.83, "largest_shares": {"La14": 0.27, "La21": 0.17, "La11": 0.14, "O37": 0.07}}, {"eV": 4.79, "spin": "up", "filling": 0.0, "share_on_the_near_atoms": 0.58, "largest_shares": {"La14": 0.15, "La21": 0.1, "La11": 0.07, "O37": 0.05}}, {"eV": 4.9, "spin": "down", "filling": 0.0, "share_on_the_near_atoms": 0.49, "largest_shares": {"La14": 0.13, "La11": 0.07, "La18": 0.07, "La1": 0.07}}], "included_correction_for_periodic_images_eV": -0.01, "near_atoms_angstrom": {"La18": [-1.27, 1.78, 0.72], "La14": [-0.89, -2.1, -0.84], "La11": [2.36, -0.26, 0.83], "O77": [1.09, 1.98, 1.47], "La1": [0.44, 1.08, -2.6], "O73": [2.41, 1.01, -1.42], "O57": [-0.95, -0.85, -2.83], "O66": [-0.57, 2.76, -1.38], "O59": [2.79, -2.34, -0.02], "O76": [-3.23, -1.59, -0.86], "O44": [-3.36, 1.62, -0.8], "O56": [-1.49, 1.35, 3.26], "O37": [-3.06, -1.14, 2.23], "O71": [2.38, -0.5, 3.14], "O197": [0.73, -3.21, -2.33], "La8": [2.48, 3.26, -0.16], "La21": [0.58, -1.9, 3.88], "La15": [0.69, 2.14, 3.84], "O79": [-1.53, -4.19, -0.21], "O204": [4.37, 0.9, 0.76], "O51": [-2.24, 3.79, 1.26], "O50": [2.1, -0.94, -4.15], "O184": [-1.41, 1.98, -4.29], "O54": [1.54, 1.95, -4.45], "O38": [-4.27, 1.98, 1.98], "O47": [0.22, -4.15, 3.45], "La4": [-3.76, -3.33, 2.48], "La10": [4.41, 2.15, 2.77], "La2": [-0.71, -5.49, 1.75], "O193": [2.76, 3.15, 4.18], "O86": [4.22, 3.99, 1.25], "O69": [5.28, -2.21, 1.84], "O74": [-4.63, -4.85, 0.82], "O49": [-5.48, 0.4, 4.25], "O40": [-2.9, -5.29, 3.66], "O166": [-4.57, -2.84, 4.64], "La17": [2.19, 5.5, 4.24], "La26": [-1.25, -4.84, 5.35], "O39": [-5.18, 3.55, 4.21]}}, "higher_forms_without_the_electronic_search": {"r²SCAN": [{"eV_higher": 0.37, "net_spin_moment_mu_B": 0, "new_bonds_angstrom": {"La26–O47": 2.64}, "broken_bonds_angstrom": {"La14–O47": 4.05}}, {"eV_higher": 0.42, "net_spin_moment_mu_B": 0, "new_bonds_angstrom": {"La11–O69": 2.88, "La14–O59": 3.11, "La15–O71": 2.92, "La26–O47": 2.71}, "broken_bonds_angstrom": {"La4–O69": 3.4, "La14–O47": 3.99}}]}}], "to_add_to_HSE06's_formation_energies_eV": {"with O from amorphous La₂O₃ that is in equilibrium with the element La": -5.65}, "charges_tried_and_not_held": {"HSE06": {"−1": "the charge or a change of bonds went elsewhere in the stack"}, "r²SCAN": {"−1": "an electron lay in the stack's own empty states, wholly or in part"}}, "agreement_of_the_functionals": {"formation_energies_of_one_sign": "2 of 3"}, "run_times": ["r²SCAN relaxation in our DFT code, 30 runs (209 to 210 atoms): 76 to 1,507 s each on 16 vCPUs (AMD EPYC, AMD EPYC 9755, Intel Xeon, Intel Xeon 6975P-C).", "search of the defect's forms with the learned potential PET-MAD, 2 runs (209 atoms): 250 to 265 s each on 16 vCPUs (AMD EPYC).", "r²SCAN single point with a search for lower states in our DFT code, 4 runs (209 to 210 atoms): 409 to 1,348 s each on 16 vCPUs (AMD EPYC, Intel Xeon, Intel Xeon 6975P-C).", "r²SCAN rough single points on the proposed forms in our DFT code, 5 runs (209 atoms): 85 to 913 s each on 16 vCPUs (AMD EPYC, AMD EPYC 9R45, Intel Xeon).", "relaxations with a learned potential, and not DFT, 6 runs (209 atoms): 8 to 18 s each on one shared H100.", "HSE06 relaxation in our DFT code, 2 runs (210 to 420 atoms): 26 to 34 s each on one H200.", "HSE06 single point with a search for lower states in our DFT code (210 atoms): 53 s on one H200.", "HSE06 relaxation in our DFT code, 2 runs (209 atoms): 875 to 1,266 s each on 16 vCPUs (AMD EPYC).", "HSE06 relaxation in our DFT code, 3 runs (209 atoms): 997 to 4,769 s each on 32 vCPUs (AMD EPYC, Intel Xeon).", "HSE06 single point with a search for lower states in our DFT code, 3 runs (209 atoms): 2,273 to 3,448 s each on 32 vCPUs (AMD EPYC, Intel Xeon).", "HSE06 relaxation in our DFT code, 4 runs (209 to 419 atoms): 15 to 149 s each on one H100.", "HISS single point with a search for lower states in our DFT code, 3 runs (209 atoms): 74 to 131 s each on one H100.", "HISS single point with a search for lower states in our DFT code (210 atoms): 81 s on one H200.", "TASK single point with a search for lower states in our DFT code, 3 runs (209 atoms): 18 to 45 s each on one H100.", "TASK single point with a search for lower states in our DFT code (210 atoms): 364 s on 16 vCPUs (AMD EPYC).", "HSE06 single point with a search for lower states in our DFT code, 4 runs (209 atoms): 48 to 293 s each on one H100.", "r²SCAN relaxation in our DFT code (210 atoms): 16 s on one H100."]}